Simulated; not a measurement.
{"formula": "HfRhPtGa", "space_group": "I-4m2", "property": "Bader charges", "method": {"name": "r²SCAN, with Bader's analysis of the density", "program": "our DFT code", "known_error": "In our tests on over 100 crystals, our DFT code's and VASP's mean charges of an element differed by 0.01 e in the median, and by about 0.3 e at most, in perchlorates, where our DFT code's match a calculation with all the electrons."}, "notes": ["A Bader charge is not an oxidation state: in a salt it's usually smaller, and in an alloy it also counts how the atoms share the space.", "Our own script averages the atoms' charges, and gives any maximum of the density on a bond between two like atoms of a non-metal or metalloid to those atoms.", "Electrons between the atoms, as in an electride, count as an atom's unless the density has a maximum there.", "The values leave out spin–orbit coupling."], "structure": {"cell": {"a": 4.076, "c": 7.56}, "sites": [["Hf", "2a", 0, 0, 0], ["Rh", "2c", 0, 0.5, 0.25], ["Pt", "2d", 0, 0.5, 0.75], ["Ga", "2b", 0, 0, 0.5]], "relaxed_in": "r²SCAN", "starting_structure": "a calculated one from the Alexandria database"}, "values": {"mean_charges_e": {"Hf": 1.78, "Rh": -0.79, "Pt": -1.28, "Ga": 0.28}, "mean_basin_volumes_Å3": {"Hf": 12.0, "Rh": 17.5, "Pt": 20.2, "Ga": 13.0}}, "ground_state": {"method": "r²SCAN", "program": "our DFT code", "energy_above_hull_meV_per_atom": 53, "magnetic_order": "none"}, "run_times": {"this_property": ["Our DFT code, r²SCAN single point with Bader charges (4 atoms, 3,456 k-points): 39 s on 4 vCPUs (AMD EPYC)."]}}